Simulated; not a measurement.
{"what": "Modifying a surface, as before an etch: added HF, on a rearranged form of amorphous SiO₂ with F", "coverage": "4 HF molecules in the cell, which is 2.8 per nm²", "series": "The coverage changes, through 1, 2, 4, 6 and 8 in the cell.", "method": "Plane-wave PAW DFT in our DFT code, with a smooth cutoff centred on 570 eV, a Γ-centred 2×2 mesh, a dipole correction, and Gaussian smearing of 0.02 eV, extrapolated to zero. Slabs and gases were relaxed in r²SCAN+rVV10. RPBE, rev-vdW-DF2 and HSE06 are single points on the r²SCAN+rVV10 structures and lattice, and of those only rev-vdW-DF2 has dispersion. The cell keeps the untreated lattice, so a modified layer can be strained. Energies have no zero-point, thermal or spin–orbit terms, and none is a barrier. Each slab's energy had a search for lower electronic states, spin-polarised ones included (a lighter one in HSE06). Each gas is the lowest of a few shapes, in each functional's own lowest spin, which needn't be the measured ground state.", "starting_surface": "F₆H₆O₅₄Si₂₉, over 145.1 Å². The slab was cut from a glass that the learned potential PET-MAD-S 1.6 quenched from the melt, and that r²SCAN+rVV10 relaxed to zero stress. Its lower part is held, and the cut bonds there are capped with H or OH. That potential chose which silanols to condense, and annealed the top, and r²SCAN+rVV10 then chose among several forms. F took the place of every silanol's OH, and one Si bears two. This is one patch of 1.5 nm² of one glass, whose sites differ from each other and from other patches'. It has strained small rings, and hollows about 5 Å deep. Its highest filled level lies at its back. All that, and any count in its name, describes the surface as it was first made. A further search with nothing added, on learned potentials and then in DFT, found a rearranged form, which is the start here. Its energy against the first, in eV a cell, is -1.61 in r²SCAN+rVV10, -1.81 in RPBE and -1.60 in rev-vdW-DF2. Back bonds broken: 3 Si–O. New ones: 3 Si–O. Atoms other than H, N, O, S and halogens that lie over 1.2 Å from the first places that they best match: 5 Si (up to 2.1 Å). Its top, from which heights count, lies 0.7 Å above the first form's. A real surface needn't have this form.", "search": "Basin hopping with short anneals, on the learned potentials PET-MAD-XS and PET-MAD-S (1.6), which have no spin, tried 5,237 structures, with the added atoms on the surface, in its bonds and beneath it. From the lowest, 200 more were tried on another learned potential. The lowest from a search that began on the surface as it was first made was a start and a candidate too. The surface's own atoms could move, but none was added or lost. A structure didn't count if a molecule had come off (but for a hydride that hydrogen bonds hold), if two like added atoms had bonded, if one lay among the held atoms, or if it stood over 6 Å above the starting top. DFT calculated 22 of them and relaxed 16, with PET-MAD-S choosing the optimiser's steps. The lowest in this cell needn't be the real surface's form, nor one that it can reach.", "known_errors": "This surface's values haven't been checked against measurements. On elemental metals, r²SCAN+rVV10 overbound 14 measured adatoms by a mean 12% of their bonds (0.41 eV), and RPBE erred by 5%. Against nine measured enthalpies of reactions among main-group gases, the bare electronic energies were off by a mean 2% (0.16 eV) in r²SCAN+rVV10, 8% in RPBE, 5% in rev-vdW-DF2 and 2% in HSE06. Against four of tungsten's fluorides, which also lack spin–orbit coupling, r²SCAN+rVV10 overbound by a mean 7% (0.9 eV). Removal energies haven't been checked against measurements, and aren't etch rates. They can jump by several eV between coverages, with how well the hole heals. Of about 1,600 whose remaining atoms another calculation also reached, a fifth were over 10% lower with the rest in its lowest known form. RPBE's removal energies can be far below the others'. In one test each on Si, TiN and HfO₂, relaxing the slabs in RPBE at its own volume raised them by 1, 5 and 19% (up to 0.65 eV), which closed under a fifth of that difference. A second search, twice as hard and from another seed, ended over 0.05 eV a cell above or below the first in 3 of 78 plain overlayers, and in 33 of 76 rebuilt layers. Those 33 differed by a median 3% of the mean reaction energy (0.04 eV), and four by over 10%. On the same structures and one k-point, VASP differed from our DFT code by a mean 0.7% in both 173 reaction energies (0.01 eV) and 100 removal energies (0.03 eV). Lower structures can still have been missed. A rebuilt layer's shift of levels depends on the structure that its search ended in, which all the methods share. In 76 such layers a second search moved it by a mean 22% (0.24 eV) in r²SCAN+rVV10, and by up to 2 eV, with a change of sign. It moved 78 plain overlayers' shifts by a mean 4%, and seven of those by 0.05 to 0.5 eV.", "lowest_structure_in_r²SCAN+rVV10": "Back bonds broken in the cell: 4. Added atoms that lie beneath a neighbour, other than H on N, O or a halogen: 1. Atoms other than H, N, O, S and halogens that lie over 1.2 Å from the starting places that they best match: 2 Si (up to 4.5 Å). Still whole: 0 of the 4 HF. Formed, and still on the surface: 1 H₂O.", "reaction_energies_eV (negative is downhill)": [{"reaction": "HF(g) → HF(surface, split or whole)", "mean_from_the_starting_surface": {"r²SCAN+rVV10": -0.79, "RPBE": -0.51, "rev-vdW-DF2": -0.69, "HSE06": -0.62}, "methods_on_its_sign": "they agree", "mean_from_2_to_4_in_the_cell": {"r²SCAN+rVV10": -0.65, "RPBE": -0.28, "rev-vdW-DF2": -0.54, "HSE06": -0.45}}], "taking_off_an_atom": {"about": "The energy to take one atom of the surface into the gas, alone or with ligands from within 5 Å. PET-MAD-S ranked up to 12 unlike atoms that have enough within that reach, mostly with only their own and the nearest others, and DFT relaxed what the easiest of those left behind. That had no further search, so each value is an upper bound on its reaction's energy in this cell. A lone atom was taken from a modified site. Bonds and moves are net changes, since a like atom can drop into the hole. Only these products were tried.", "from_this_surface": [{"leaves_as": "SiF₄(g)", "its_unpaired_electrons_in_r²SCAN+rVV10": 0, "energy_eV": {"r²SCAN+rVV10": 1.74, "RPBE": 0.72, "rev-vdW-DF2": 1.42, "HSE06": 1.26}, "methods_on_the_sign": "they agree", "bonds_cut": {"Si–O": 2, "Si–F": 4}, "net_bonds_gained_by_the_rest": {"Si–O": 2, "Si–F": 1}, "its_ligands": "It had 2 of its 4 ligands, but by the net change it left 1 of those behind, and took 3 from other atoms.", "atoms_tried": 5, "largest_move_of_the_rest_Å": 5.67}, {"leaves_as": "H₂O(g)", "its_unpaired_electrons_in_r²SCAN+rVV10": 0, "energy_eV": {"r²SCAN+rVV10": 0.55, "RPBE": 0.19, "rev-vdW-DF2": 0.46, "HSE06": 0.38}, "methods_on_the_sign": "they agree", "bonds_cut": {"Si–O": 1, "O–H": 1}, "net_bonds_gained_by_the_rest": {"Si–O": 1}, "its_ligands": "It had 1 of its 2 ligands, and took 1 from other atoms.", "atoms_tried": 5, "largest_move_of_the_rest_Å": 4.61}]}, "the_modified_layer": {"about": "All in r²SCAN+rVV10, as means over each group. For the surface's own atoms, two numbers are the values before and after the modification. Bonds are judged by distance. A back bond joins two of the starting surface's atoms, other than H and terminal groups, and counts as broken once it's 25% longer or another atom has gone into it. ICOHP (more negative for a stronger covalent bond, and not a bond energy) and the bond order ICOBI come from our DFT code's own, still provisional projection, and compare only between bonds of the same elements. Bader's charges are left out where their basins are in doubt. Löwdin's depend on the projection, and show only trends.", "added_atoms": [{"atoms": "3 F, bonded to 1 Si", "height_over_those_Å": 0.64, "Bader_charge_e": -0.86, "Löwdin_charge_e": -0.47, "F–Si": {"length_Å": 1.57, "ICOHP_eV": -9.15, "ICOBI": 0.68}}, {"atoms": "1 F, bonded to 1 Si, with at least one of those over 0.6 Å above it", "height_over_those_Å": -1.07, "Bader_charge_e": -0.86, "Löwdin_charge_e": -0.47, "F–Si": {"length_Å": 1.569, "ICOHP_eV": -9.11, "ICOBI": 0.68}}, {"atoms": "4 H, bonded to 1 O", "height_over_those_Å": 0.34, "Bader_charge_e": 0.63, "Löwdin_charge_e": 0.43, "H–O": {"length_Å": 0.969, "ICOHP_eV": -9.27, "ICOBI": 0.77}}], "lowest_and_highest_added_atom_over_the_starting_top_Å": [-2.02, -0.25], "mean_distance_to_the_nearest_like_added_atom_Å": {"H": 2.48, "F": 3.8}, "the_surface's_atoms": [{"atoms": "2 O, bonded to 1 H of the added atoms", "rise_Å": 0.57, "Bader_charge_e": [-1.68, -1.48], "change_of_Löwdin_charge_e": 0.06, "back_bonds_an_atom": {"before": 2.0, "kept": 1.0, "broken": 1.0}, "kept_back_bonds": {"to": "Si", "length_Å": [1.619, 1.599], "ICOHP_eV": [-9.02, -9.6], "ICOBI": [0.76, 0.849]}}, {"atoms": "1 O, bonded to 2 H of the added atoms", "rise_Å": -0.4, "Bader_charge_e": [-1.67, -1.18], "change_of_Löwdin_charge_e": 0.15, "back_bonds_an_atom": {"before": 2.0, "kept": 0.0, "broken": 2.0}}, {"atoms": "2 Si, bonded to 1 F of the added atoms", "rise_Å": 0.0, "Bader_charge_e": [3.37, 3.38], "change_of_Löwdin_charge_e": 0.07, "back_bonds_an_atom": {"before": 3.0, "kept": 2.0, "broken": 1.0}, "kept_back_bonds": {"to": "O", "length_Å": [1.613, 1.601], "ICOHP_eV": [-9.03, -9.22], "ICOBI": [0.755, 0.776]}}, {"atoms": "1 Si, bonded to 2 F of the added atoms", "rise_Å": 0.39, "Bader_charge_e": [3.38, 3.39], "change_of_Löwdin_charge_e": 0.11, "back_bonds_an_atom": {"before": 3.0, "kept": 1.0, "broken": 2.0}, "kept_back_bonds": {"to": "O", "length_Å": [1.609, 1.591], "ICOHP_eV": [-9.03, -9.38], "ICOBI": [0.759, 0.79]}}], "broken_back_bonds_in_the_cell": 4, "held_by_hydrogen_bonds_alone": {"H₂O": 1}}, "levels_eV": {"about": "The edges are the highest filled and lowest empty levels on the mesh, from the vacuum over the top face. The whole slab's are often states of its untreated back, so the upper half's take only levels with a third or more of their weight above about the starting slab's middle, and can jump by 1 eV or more as a level crosses that share. They are a thin slab's, which may be surface states, and aren't the bulk's ionisation energy or electron affinity.", "edges": {"r²SCAN+rVV10": {"before": {"whole_slab": [-9.01, -2.43], "upper_half": [-9.15, -2.43]}, "after": {"whole_slab": [-8.39, -1.96], "upper_half": [-8.39, -1.96]}}, "HSE06": {"before": {"whole_slab": [-9.98, -2.27], "upper_half": [-10.05, -1.92]}, "after": {"whole_slab": [-9.33, -1.78], "upper_half": [-9.33, -1.78]}}}, "rise_of_the_vacuum_level_over_the_held_atoms'_potential": {"r²SCAN+rVV10": -0.5, "RPBE": -0.49, "rev-vdW-DF2": -0.5, "HSE06": -0.51}}, "other_structures": {"others_that_r²SCAN+rVV10_relaxed_to_within_0.01_to_0.2_eV_a_cell": 6, "some_with_other_sites_or_bonds (which needn't be the next lowest)": [{"r²SCAN+rVV10_energy_above_this_one_eV_a_cell": 1.26, "added_atoms": "4 F bonded to 1 H; 4 H bonded to 1 F. Broken bonds of the surface's own: 0."}]}, "structure": {"about": "Relaxed in r²SCAN+rVV10, in Cartesian Å, and without its 49 deepest atoms.", "cell": [[12.048, 0.0, 0.0], [-0.184, 12.041, 0.0], [0.0, 0.0, 30.0]], "added": ["H 3.25 6.08 12.46", "F 0.11 8.18 12.18", "F 7.71 7.55 12.11", "H 7.54 2.47 12.05", "H 3.82 5.18 11.34", "F 8.90 0.99 11.12", "F 6.19 6.00 10.82", "H 2.00 6.32 10.69"], "others": ["F 5.68 6.58 13.25", "O 6.73 2.97 11.92", "Si 6.21 7.14 11.89", "F 10.04 9.46 11.82", "F 11.36 1.17 11.66", "O 3.46 6.06 11.52", "O 5.39 8.43 11.44", "F 2.85 8.88 11.18", "Si 11.07 8.50 11.11", "O 4.51 10.81 10.78", "F 4.60 3.61 10.70", "O 10.26 7.20 10.66", "Si 4.27 9.23 10.61", "Si 5.92 2.73 10.56", "Si 10.35 0.90 10.49", "F 10.19 4.63 10.39", "O 5.46 1.21 10.36", "O 1.13 6.38 10.24", "O 10.40 11.49 9.86", "O 11.72 9.26 9.84", "Si 4.62 11.96 9.65", "Si 10.11 5.99 9.60", "O 10.53 2.02 9.38", "O 6.70 3.22 9.24", "O 3.34 0.31 9.11", "O 4.31 8.90 9.04", "Si 11.42 10.60 8.98", "O 8.63 6.01 8.93", "Si 0.90 6.01 8.71", "O 0.73 11.40 8.70", "O 11.32 6.04 8.51", "O 6.62 7.82 8.48", "O 5.55 11.42 8.43", "O 1.48 4.52 8.34", "O 7.73 0.97 8.24", "Si 2.06 0.33 8.13", "O 8.10 10.46 8.11", "O 1.51 1.86 8.08", "Si 7.41 2.54 7.97", "Si 7.95 7.07 7.93", "Si 5.19 8.24 7.85", "Si 10.26 2.42 7.84", "O 8.86 3.23 7.72", "Si 6.99 11.58 7.72", "O 9.16 8.11 7.70", "O 1.63 7.06 7.70"]}, "beyond_DFT": {"method": "The RPA is exact exchange and the random-phase approximation's correlation on PBEsol's orbitals, in our DFT code, as single points without spin on the r²SCAN+rVV10 structures, and rSE adds renormalised single excitations. The slabs have one shifted k-point, or 2×2 where that needed a large correction, and 10 Å or more of vacuum, and the response a cutoff of 200 eV, with our DFT code's own corrections for the mesh and that cutoff. A 2×2 mesh moved three such energies by at most 2%, and six with large corrections by 1 to 22% (about 0.02 eV at most). 400 eV moved three on Si(100) by about 1%. These values haven't been checked against measurements.", "k_mesh": "1×1", "reaction": "HF(g) → HF(surface, split or whole)", "mean_from_the_starting_surface_eV": {"RPA": -0.66, "RPA+rSE": -0.76}}, "run_times": ["r²SCAN+rVV10 relaxation of the starting surface in our DFT code, with other functionals' single points, 2 runs (95 atoms): 427 to 536 s each on 16 vCPUs (AMD EPYC).", "r²SCAN+rVV10 relaxations of a gas in our DFT code, with other functionals' single points, 3 runs (2 to 5 atoms): 69 to 1,851 s each on 8 vCPUs (AMD EPYC).", "relaxations with the treatment undone, on the learned potential PET-MAD-S (1.6): 31 s on 16 vCPUs (AMD EPYC).", "HSE06 single points in our DFT code, from r²SCAN+rVV10's states, 2 runs (95 to 100 atoms): 1,355 to 2,761 s each on 32 vCPUs (AMD EPYC 9755).", "basin hopping on the learned potentials PET-MAD-XS and PET-MAD-S (1.6), 3 runs (103 atoms): 1,586 to 2,235 s each on 16 vCPUs (AMD EPYC, Intel Xeon).", "random changes to structures, with no calculation: 5 s on 4 vCPUs (AMD EPYC).", "relaxations with a learned potential, and not DFT (103 atoms): 42 s on one shared H100.", "r²SCAN+rVV10 relaxations of a coverage's candidates in our DFT code, with other functionals' single points (103 atoms): 3,914 s on 16 vCPUs (Intel Xeon).", "r²SCAN+rVV10 relaxations of the surfaces that products leave behind, in our DFT code, with other functionals' single points (98 atoms): 3,132 s on 16 vCPUs (Intel Xeon).", "the RPA on PBEsol's orbitals, in our DFT code, 2 runs (95 to 103 atoms): 69 to 74 s each on one H100.", "the RPA on PBEsol's orbitals, in our DFT code (2 atoms): 10 s on one H200."]}